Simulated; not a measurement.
{"formula": "PdAuF5", "space_group": "P-1", "property": "dielectric response", "method": {"name": "r²SCAN finite displacements for the vibrations and the Born charges, by forces and Berry phases, and HSE06 perturbation theory for the electronic permittivity, at 0 K, in its magnetic order", "program": "dft", "known_error": "In our tests of this method on magnetic insulators in which HSE06 gave a value, most of them with a U, the electronic permittivity was typically 5% from the measured one (12 crystals, whose mean errors reached 10%), and the static one typically 7% (15, many measured at room temperature, whose mean errors reached 21%), but no tested crystal had a moment on a 4d or 5d metal."}, "notes": ["Perturbation theory here doesn't take r²SCAN with spin, so the electronic permittivity is HSE06's, on the same structure.", "The indices and the reflectance, at normal incidence, hold well below the gap and above the vibrations, and the polarisability is by Clausius and Mossotti's relation. A single permittivity is a mean over directions, and the single index and the reflectance follow from the mean electronic permittivity. The principal indices are listed lowest first, and the birefringence is their spread.", "Tensors have x along a and y in the plane of a and b, and a Born tensor is that of the atom at its site's listed position, with a row for each direction of the field. An element's sites are numbered in the structure's order.", "The listed frequencies are harmonic, at Γ and transverse, with each degenerate set given once. Stability away from Γ wasn't calculated.", "The values leave out spin–orbit coupling.", "The remaining notes are on the crystal's structure and ground state.", "r²SCAN can choose the wrong magnetic order, or give one to a crystal that really has none."], "caution": "Some of these results are doubtful; see the notes after them.", "values": {"static_permittivity": 4.8, "electronic_permittivity": 3.45, "ionic_permittivity": 1.35, "refractive_index": 1.86, "principal_refractive_indices": [1.635, 1.956, 1.964], "birefringence": 0.329, "reflectance_below_the_gap": 0.09, "electronic_polarisability_Å3_per_formula_unit": 11.3, "static_permittivity_tensor": [[4.87, -0.79, -0.41], [-0.79, 4.31, -0.41], [-0.41, -0.41, 5.21]], "electronic_permittivity_tensor": [[3.47, -0.5, -0.21], [-0.5, 3.18, -0.31], [-0.21, -0.31, 3.7]], "born_charges_e": [{"site": "Pd", "mean": 2.35, "tensor": [[3.08, -0.1, -0.14], [-0.15, 1.91, -0.1], [-0.13, 0.03, 2.05]]}, {"site": "Au", "mean": 2.39, "tensor": [[2.4, -0.94, 0.08], [-1.48, 1.65, -1.09], [-0.53, 0.39, 3.12]]}, {"site": "F1", "mean": -1.23, "tensor": [[-2.62, 0, 0.01], [0, -0.53, -0.04], [-0.07, -0.04, -0.52]]}, {"site": "F2", "mean": -0.87, "tensor": [[-0.37, 0.06, -0.24], [0.24, -0.67, 1.04], [-0.31, 0.44, -1.58]]}, {"site": "F3", "mean": -0.88, "tensor": [[-1.06, 0.46, 0.27], [0.57, -0.85, -0.42], [0.68, -0.63, -0.74]]}], "infrared_active_frequencies_cm-1": [90, 119, 139, 180, 187, 213, 215, 318, 328, 511, 545, 569], "permittivity_that_each_adds": [0.01, 0.01, 0.04, 0.23, 0.14, 0.08, 0.02, 0.0, 0.06, 0.28, 0.22, 0.25], "other_optical_frequencies_cm-1": [113, 145, 222, 259, 480, 518], "highest_polar_longitudinal_frequency_cm-1": 624}, "structure": {"cell": {"a": 4.147, "b": 5.016, "c": 5.571, "alpha": 91.38, "beta": 101.3, "gamma": 110.84}, "sites": [["Pd", "1a", 0, 0, 0], ["Au", "1g", 0, 0.5, 0.5], ["F", "1d", 0.5, 0, 0], ["F", "2i", 0.1455, 0.3907, 0.8242], ["F", "2i", 0.2005, 0.249, 0.3603]], "relaxed_in": "r²SCAN", "starting_structure": "a calculated one, made by putting other elements into a structure from the Materials Project or the Crystallography Open Database and relaxing it with the learned potential PET-OMat"}, "ground_state": {"method": "r²SCAN", "program": "dft", "energy_above_hull_meV_per_atom": 27, "magnetic_order": "antiferromagnetic"}, "notes_on_the_results": {"notes": ["Of the 1.35 that the ions add to the mean permittivity, 0.28 comes from the vibration at 511 cm⁻¹ (kinetic energy 86% F and 14% Pd), 0.25 from that at 569 cm⁻¹ (85% F and 15% Au) and 0.23 from that at 180 cm⁻¹ (48% Pd and 44% F). The polar vibrations' mean frequency, weighted by what each adds and taken over inverse squares, is 268 cm⁻¹. That leaves out those under 139 cm⁻¹, which together add only 0.03.", "The lowest optical vibration's kinetic energy is 55% Pd, 31% Au and 14% F, and the highest one's 85% F and 15% Au.", "Where the gap without exact exchange is narrow or closed, as it is here, HSE06's electronic permittivity can be far off.", "Whether it has a gap depends on its magnetic state, since it is a metal in at least one other that was tried.", "The structure's symmetry forbids piezoelectricity.", "For comparison, the crystal was relaxed again and calculated wholly in PBEsol, with a U of 3.5 eV on Pd. Its volume there is 1.6% larger. Its gap on the k-mesh is then 1.06 eV. That gives a mean electronic permittivity of 4.21 and a static one of 5.70, with the lowest vibration at 87 cm⁻¹. That relaxation, and any run in PBEsol with phonons or Berry phases, count in this record's times, but not in its values.", "The remaining notes are on the crystal's structure and ground state.", "Without a U, the gap in r²SCAN of a compound with moments on an open d shell can be several times too narrow."]}, "run_times": {"this_property": ["r²SCAN finite-difference Γ-point phonons with their ground state (14 atoms, 192 k-points, spin-polarised): 6.7 min on 16 vCPUs (AMD EPYC).", "r²SCAN single point with Berry-phase polarisation, 22 runs (14 atoms, 280 k-points, spin-polarised): 14 to 57 s each on 16 vCPUs (AMD EPYC), summing to 15 min.", "HSE06 single point (14 atoms, 48 k-points, spin-polarised): 32 s on 16 vCPUs (AMD EPYC).", "HSE06 DFPT permittivity and Born charges with their ground state (14 atoms, 48 k-points, further k-points of its own for the field's response, spin-polarised): 8.2 min on 32 vCPUs (AMD EPYC).", "PBEsol+U single point (14 atoms, 48 k-points, spin-polarised): 12 s on 4 vCPUs (AMD EPYC).", "PBEsol+U single point (14 atoms, 192 k-points, spin-polarised): 12 s on 16 vCPUs (AMD EPYC).", "PBEsol+U relaxation (14 atoms, 96 k-points, spin-polarised, 7 steps): 20 s on 16 vCPUs (AMD EPYC).", "PBEsol+U single point with band energies, 2 runs (14 atoms, 192 k-points, spin-polarised): 11 s (bands at 59 k-points) and 22 s (bands at 189 k-points) on 16 vCPUs (AMD EPYC).", "PBEsol+U DFPT Γ-point phonons, permittivity and Born charges with their ground state (14 atoms, 120 k-points, further k-points of its own for the field's response, spin-polarised): 2.2 min on 16 vCPUs (AMD EPYC).", "Together these used 11 vCPU-hours."]}}